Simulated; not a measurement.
{"subject": "Segregation of Ta in place of Co to the coincidence interface of Si-terminated CoSi2(111) with Ta-terminated WC-type TaN(0001)", "series": ["Guests in place of Co at the coincidence interface of Si-terminated CoSi2(111) with Ta-terminated WC-type TaN(0001), in which the guest changes", "Ta in place of Co at the interfaces of CoSi2 (fluorite), in which the other material or the faces that meet changes"], "method": "Plane-wave PAW r²SCAN, at a cutoff of 510 eV, with no spin–orbit coupling, zero-point energy or entropy. The periodic cell has 189 sites and one guest for every 0.86 nm² of the interface, 9.9 Å from its images. Its size is fixed, and its second interface, whose atoms are held, is 15.5 Å away across the CoSi2. The learned potential PET-MAD proposed forms at the interface from 50 starts. r²SCAN relaxed 7 of those forms, mostly the likeliest to be lowest. The perfect crystal, in a cell of 96 sites, was searched likewise. Throughout, the perfect crystal included, the guest replaces one Co atom. It may prefer another sort of site, which isn't compared here. A guest beside a vacancy wasn't tried, and a large one may lie lower there. Nor was it tried on the sites of the TaN or inside that, where it may lie lower. Relaxations ran to 0.015 eV/Å, looser than the program's default, on 4 k-points with a Gaussian smearing of 0.25 eV. Each energy is a single point on 24 k-points, at a smearing of 0.15 eV, with a search for lower electronic states, extrapolated to no smearing. In those the program solves a few k-points and interpolates to the rest, which isn't its default, and the search's trials take a coarser mesh. The other cells' meshes are about as dense. The other methods are such single points on r²SCAN's lowest structures, scaled to their own volume of CoSi2: PBEsol (480 eV, lengths × 0.9993) and RPBE (480 eV, lengths × 1.0144). Neighbours are an element's atoms up to 1.25 times as far as its nearest. A segregation energy is a form's energy less that of the guest's lowest form in the perfect crystal, so a negative one means that the interface binds it. The perfect crystal's lowest form was also relaxed in r²SCAN in a cell of 324 sites. That changes its lowest energy by -0.17 eV in r²SCAN, and the segregation energies count from there. PBEsol and RPBE take r²SCAN's change. Whether the guest would dissolve or precipitate isn't tested.", "known_errors": "In our tests on 6 cases at interfaces, twice the area moved the lowest segregation energy by 0.04 eV on average (8% of the mean size, and at most 0.11 eV), and the change in the work of separation by 0.07 eV on average (8% of the mean size, and at most 0.18 eV). Harder searches on other potentials found a form over 0.05 eV lower, in the bulk or at the interface, in none of 20 random cases, and on the faces in 4 of 20. None of those tests had a compound wire or SiO2. ", "lab_check": "Too few measurements could be compared to pass or fail our segregation energies at interfaces. Against the only one, a loosely measured enthalpy at Al's interface with Al₂O₃, r²SCAN bound the guest too weakly, by 57% of the measured size.", "clean_interface": {"method": "r²SCAN", "surface_cells_of_wire_and_partner": [7, 12], "angle_between_their_shortest_lattice_vectors_deg": 10.9, "wire_strain_percent": 0, "partner_principal_strains_percent": [-2.2, -2.2], "wire_thickness_A": 15.5, "partner_thickness_A": 11.0, "wire_atoms_in_a_full_layer": 21, "wire_atoms_added_at_the_interface": 0, "wires_outer_layers": [{"atoms": 21, "spacing_from_the_partners_first_layer_A": 2.78}], "pairs_across_the_interface": {"Co-N": {"shortest_A": 3.96}, "Co-Ta": {"shortest_A": 2.75, "within_3.55_A": {"pairs_per_nm2": 21.0, "mean_A": 3.06}}, "Si-N": {"shortest_A": 3.57}, "Si-Ta": {"shortest_A": 2.42, "within_3.37_A": {"pairs_per_nm2": 25.7, "mean_A": 2.79}}}, "a_layer_of_the_wire": "It has 3 planes, over which its values are means. The outermost plane is 2.15 Å from the partner's first layer.", "work_of_separation_J_m2": 3.88, "work_of_parting_one_layer_within_the_wire_J_m2": 2.96, "found_by": "learned potentials' searches over translations and the number of the wire's formula units, with the lowest forms relaxed in r²SCAN. The orientation and termination were chosen, and the interface was kept sharp."}, "in_the_perfect_crystal": [{"form": "off its site, with one Co site left empty 2.6 Å away", "r²SCAN": {"site_without_the_guest": {"neighbours": "8 Si at a mean 2.30 Å", "Voronoi_volume_A3": 10.6}, "guest_off_that_site_A": 2.65, "guest_to_neighbours_A": {"Si": [2.49, 2.49, 2.49, 2.49, 2.51, 2.51, 2.51, 2.51], "Co": [2.62, 2.63, 2.63, 2.64, 2.64]}, "guest_Voronoi_volume_A3": 11.5, "largest_move_of_the_host_A": 0.21, "guest_Bader_charge_e": 0.97, "guest_Hirshfeld_moment_muB": 0.0}, "PBEsol": {"guest_Hirshfeld_moment_muB": 0.0}, "RPBE": {"guest_Hirshfeld_moment_muB": 0.0}}], "at_the_interface": [{"form": "in place of Co, 1.2 Å from the plane", "such_places_per_nm2": 1.17, "r²SCAN": {"site_without_the_guest": {"neighbours": "7 Si at a mean 2.36 Å and 3 Ta at a mean 3.12 Å", "Voronoi_volume_A3": 12.4}, "guest_off_that_site_A": 0.6, "guest_to_neighbours_A": {"Si": [2.48, 2.59, 2.61, 2.63, 2.66, 2.86, 3.01], "Ta": [2.83, 2.84, 3.3, 3.45], "Co": [3.2, 3.37, 3.49, 3.96]}, "guest_Voronoi_volume_A3": 16.2, "largest_move_of_the_host_A": 0.92, "guest_Bader_charge_e": 0.87, "guest_Hirshfeld_moment_muB": 0.0, "segregation_energy_eV": -1.54}, "PBEsol": {"guest_Hirshfeld_moment_muB": 0.0}, "RPBE": {"guest_Hirshfeld_moment_muB": 0.0}}, {"form": "in place of Co, 1.2 Å from the plane (the roomiest site)", "such_places_per_nm2": 1.17, "r²SCAN": {"site_without_the_guest": {"neighbours": "7 Si at a mean 2.39 Å and 3 Ta at a mean 3.03 Å", "Voronoi_volume_A3": 12.5}, "guest_off_that_site_A": 0.8, "guest_to_neighbours_A": {"Si": [2.48, 2.58, 2.61, 2.65, 2.65, 2.86, 3.01], "Ta": [2.82, 2.84, 3.21, 3.52], "Co": [3.22, 3.38, 3.53, 3.94]}, "guest_Voronoi_volume_A3": 16.2, "largest_move_of_the_host_A": 1.19, "guest_Bader_charge_e": 0.88, "guest_Hirshfeld_moment_muB": 0.0, "segregation_energy_eV": -1.4}}, {"form": "in place of Co, 1.2 Å from the plane", "such_places_per_nm2": 1.17, "r²SCAN": {"site_without_the_guest": {"neighbours": "7 Si at a mean 2.27 Å", "Voronoi_volume_A3": 11.2}, "guest_off_that_site_A": 1.19, "guest_to_neighbours_A": {"Si": [2.48, 2.61, 2.61, 2.63, 2.68, 2.88, 3.08], "Ta": [2.81, 2.85, 3.26, 3.47], "Co": [3.16, 3.4, 3.41, 3.95]}, "guest_Voronoi_volume_A3": 16.4, "largest_move_of_the_host_A": 1.58, "guest_Bader_charge_e": 0.87, "guest_Hirshfeld_moment_muB": 0.0, "segregation_energy_eV": -1.3}}, {"form": "in place of Co, 1.4 Å from the plane", "such_places_per_nm2": 1.17, "r²SCAN": {"site_without_the_guest": {"neighbours": "7 Si at a mean 2.34 Å and 3 Ta at a mean 3.02 Å", "Voronoi_volume_A3": 11.8}, "guest_off_that_site_A": 0.47, "guest_to_neighbours_A": {"Si": [2.51, 2.55, 2.58, 2.61, 2.62, 2.74, 2.82], "Ta": [2.81, 2.92, 3.39, 3.44], "Co": [3.23, 3.32, 3.58, 4.03]}, "guest_Voronoi_volume_A3": 15.8, "largest_move_of_the_host_A": 0.81, "guest_Bader_charge_e": 0.79, "guest_Hirshfeld_moment_muB": 0.0, "segregation_energy_eV": -1.06}}, {"form": "in place of Co, 1.3 Å from the plane", "such_places_per_nm2": 1.17, "r²SCAN": {"site_without_the_guest": {"neighbours": "7 Si at a mean 2.32 Å and 3 Ta at a mean 3.08 Å", "Voronoi_volume_A3": 11.5}, "guest_off_that_site_A": 0.74, "guest_to_neighbours_A": {"Si": [2.5, 2.55, 2.59, 2.64, 2.66, 2.69, 2.85], "Ta": [2.83, 2.9, 3.33, 3.51], "Co": [3.14, 3.31, 3.7]}, "guest_Voronoi_volume_A3": 15.9, "largest_move_of_the_host_A": 1.15, "guest_Bader_charge_e": 0.77, "guest_Hirshfeld_moment_muB": 0.0, "segregation_energy_eV": -0.78}}, {"form": "in place of Co, 1.2 Å from the plane", "such_places_per_nm2": 1.17, "r²SCAN": {"site_without_the_guest": {"neighbours": "7 Si at a mean 2.33 Å and 3 Ta at a mean 2.98 Å", "Voronoi_volume_A3": 11.4}, "guest_off_that_site_A": 0.78, "guest_to_neighbours_A": {"Si": [2.45, 2.45, 2.49, 2.52, 2.7, 2.76, 2.77], "Ta": [2.8, 2.85, 3.34, 3.44], "Co": [3.16, 3.22, 3.91]}, "guest_Voronoi_volume_A3": 14.8, "largest_move_of_the_host_A": 0.76, "guest_Bader_charge_e": 0.65, "guest_Hirshfeld_moment_muB": 0.0, "segregation_energy_eV": -0.55}}, {"form": "off its site, 3.2 Å from the plane, with one Co site (the tightest) left empty 2.6 Å away", "such_places_per_nm2": 1.17, "r²SCAN": {"site_without_the_guest": {"neighbours": "7 Si at a mean 2.23 Å and 1 Ta at a mean 2.94 Å", "Voronoi_volume_A3": 10.5}, "guest_off_that_site_A": 2.57, "guest_to_neighbours_A": {"Si": [2.44, 2.45, 2.46, 2.48, 2.51, 2.52, 2.52, 2.53], "Co": [2.64, 2.64, 2.71, 2.79, 2.84]}, "guest_Voronoi_volume_A3": 11.6, "largest_move_of_the_host_A": 0.44, "guest_Bader_charge_e": 0.84, "guest_Hirshfeld_moment_muB": 0.0, "segregation_energy_eV": 0.77}}], "lowest_form": {"segregation_energy_eV": {"r²SCAN": -1.54, "PBEsol": -1.53, "RPBE": -1.55}, "agreement": "The methods agree on the sign. In r²SCAN, PBEsol and RPBE the interface binds the guest. They span 0.02 eV, or 1% of the largest."}, "cohesion": {"method": "The cell is parted between its two materials by 13 Å of vacuum, with a dipole correction, and relaxed. The change in the work of separation is the guest's energy on the faces less that in its lowest form at the interface (Rice and Wang's measure), so a positive one strengthens it and a negative one embrittles it. This is ideal brittle parting, with no plasticity, and it matters only as far as the guest gathers there. r²SCAN relaxed 4 of the potential's forms on the faces. The two materials stay joined at the cell's second interface.", "lab_check": "This sort missed its lab check, of the sign of a guest's effect on adhesion. With the guest in the lowest form that counted on either face, r²SCAN (in some cases r²SCAN+rVV10) had the right sign in 12 of 13 cases where it lowers a measured adhesion, and in 6 of 11 where it raises one (3 of 11 before we found values on oxides' faces unsound, and stopped counting them). With the guest kept on the wire's face those were 9 of 13 and 9 of 11. Most of the measurements are loose, and a bare face can be far more reactive than a real one.", "with_the_guest_on_the_face_of_the_wire": {"form": "in place of Co, in the outermost plane of the face of CoSi2", "r²SCAN": {"site_without_the_guest": {"neighbours": "7 Si at a mean 2.29 Å"}, "guest_off_that_site_A": 0.74, "guest_to_neighbours_A": {"Si": [2.49, 2.55, 2.58, 2.58, 2.61, 2.76, 2.81], "Co": [3.2, 3.3, 3.62, 3.98]}, "largest_move_of_the_host_A": 1.03, "guest_Bader_charge_e": 0.89, "guest_Hirshfeld_moment_muB": 0.0, "change_in_work_function_eV": -0.35, "segregation_energy_eV": -0.88}, "PBEsol": {"guest_Hirshfeld_moment_muB": 0.0}, "RPBE": {"guest_Hirshfeld_moment_muB": 0.0}, "change_in_work_of_separation_eV_per_guest": {"r²SCAN": 0.66, "PBEsol": 0.85, "RPBE": 0.9}, "at_this_coverage": {"r²SCAN": {"J_m2": 0.12, "percent_of_the_clean_work": 3.2}}, "agreement": "The methods agree on the sign. In r²SCAN, PBEsol and RPBE it raises the work of separation of the interface. They span 0.24 eV, or 27% of the largest."}, "with_the_guest_on_the_face_of_the_other_material": {"form": "2.0 Å beyond the outermost plane of the face of TaN, with one Co site left empty on the other face", "r²SCAN": {"site_without_the_guest": {"neighbours": "7 Si at a mean 2.28 Å"}, "guest_to_neighbours_A": {"Ta": [2.67, 2.67, 2.68]}, "largest_move_of_the_host_A": 0.13, "guest_Bader_charge_e": -0.25, "guest_Hirshfeld_moment_muB": 1.51, "change_in_work_function_eV": -1.08, "segregation_energy_eV": 0.51}, "PBEsol": {"guest_Hirshfeld_moment_muB": 1.07}, "RPBE": {"guest_Hirshfeld_moment_muB": 1.31}, "change_in_work_of_separation_eV_per_guest": {"r²SCAN": 2.04, "PBEsol": 2.63, "RPBE": 2.28}, "at_this_coverage": {"r²SCAN": {"J_m2": 0.38, "percent_of_the_clean_work": 9.8}}, "agreement": "The methods agree on the sign. In r²SCAN, PBEsol and RPBE it raises the work of this parting, which isn't the easiest. They span 0.59 eV, or 22% of the largest."}, "notes_on_the_results": {"doubts": ["The clean CoSi2 parts more easily within itself, so this isn't where the joint would break, and its own atoms may also gain by staying on the other face."]}}, "structure": {"about": "The lowest form at the interface, relaxed in r²SCAN, in Å, from the guest outwards. The interface is normal to z.", "cell": [[9.396, 3.255, 0.0], [-7.517, 6.51, 0.0], [-0.164, 0.915, 26.537]], "atoms": "Ta 0.00 0.00 0.00; Si 1.81 0.61 -1.59; Si -0.16 2.54 0.45; Si 1.67 -1.98 0.26; Si -2.18 0.56 -1.36; Si -1.98 -1.77 0.10; Ta 0.58 -1.34 2.42; Ta -0.35 1.33 2.49; Si -0.16 -0.49 -2.81; Si -0.26 -2.69 -1.32; Co 1.67 2.65 -0.66; Ta -2.20 -0.73 2.35; Co 3.32 -0.50 -0.26; Ta 2.45 0.83 2.27; Co -2.19 2.68 -0.41; Si 3.55 1.72 0.12; Co -3.90 -0.63 -0.29; N 0.93 0.29 3.84; Si -0.28 3.86 -1.45; Co 1.73 0.54 -3.75; Co -2.08 0.53 -3.59; Co 1.57 -3.88 -0.78; N -0.98 -1.87 3.80; Ta -1.28 -3.50 2.25; Si 1.68 2.72 -2.96; Ta -3.09 1.97 2.36; N -1.90 0.85 3.87; Si -2.10 2.70 -2.81; Co -0.25 -2.67 -3.56; Ta 1.56 3.52 2.31; Ta 3.45 -1.84 2.27; Si -4.23 1.59 0.16; Si 3.55 -0.57 -2.84; Si 3.47 -2.75 -1.36; Si -0.20 1.61 -4.40; N 1.89 -2.41 3.76; Ta -1.25 4.10 2.28; Si -3.95 -0.56 -2.78; N 0.00 3.03 3.81; Si 1.66 -1.65 -4.40; Si -2.12 -1.62 -4.37; Si 1.67 -3.81 -2.99; Si -2.11 -3.79 -2.81; Co -0.22 3.80 -3.63; N 3.74 -0.22 3.70; N 2.82 2.46 3.75; Si 5.18 -1.63 0.08; Ta 0.62 -1.33 5.24; Ta -0.32 1.40 5.27; N -3.79 -1.31 3.72; Ta -5.00 -0.21 2.27; Si 5.36 0.52 -1.27; Ta 5.31 0.35 2.08; Ta -2.22 -0.78 5.22; Co 3.57 -2.70 -3.61; Ta 2.50 0.86 5.21; N -2.82 3.59 3.78; Si 3.60 1.62 -4.42; Si -5.85 0.47 -1.39; Si -3.94 1.63 -4.39; N -4.70 1.41 3.74; Si 1.69 0.52 -5.99; Si -2.07 0.53 -5.90; Ta -1.27 -3.49 5.19; Ta -3.15 1.95 5.23; Co 5.42 0.53 -3.53; Si -0.20 -2.72 -5.89; Ta 3.44 -1.85 5.20; Ta 1.56 3.57 5.22; N 0.94 0.31 6.68; Ta -1.26 4.12 5.21; Ta -5.95 2.49 2.19; Co -5.80 0.51 -3.64; Co -0.20 1.61 -6.68; N -0.96 -1.87 6.66; N -1.90 0.85 6.67; Si -0.20 3.78 -5.92; Co 1.68 -1.66 -6.68; Co -2.08 -1.65 -6.65; Si 5.44 -1.62 -4.39; Co 7.14 -0.64 -0.34; Ta -5.03 -0.23 5.19; N 1.88 -2.41 6.66; N -0.01 3.04 6.68; Ta 5.31 0.32 5.15; Si 3.57 -2.73 -5.91; Si -0.20 -0.57 -7.44; N 6.56 -0.75 3.70; N 3.75 -0.23 6.64; N 2.80 2.49 6.67; N -3.78 -1.32 6.64; Co 3.58 1.62 -6.69; Si -7.72 1.63 0.11; Co -3.94 1.61 -6.67; Si 5.45 0.53 -5.88; N -2.83 3.58 6.66; Si 1.69 2.70 -7.44; Si -2.07 2.70 -7.41; Ta 0.62 -1.32 8.10; Si 3.57 -0.56 -7.42; Ta -0.32 1.40 8.13; N -4.72 1.40 6.65; Ta -5.96 2.48 5.19; Si -5.83 0.53 -5.93; Ta -2.21 -0.77 8.09; Si -3.94 -0.56 -7.44; Si 1.68 -3.83 -7.42; Ta 2.49 0.86 8.12; Si -2.07 -3.81 -7.43; N -7.53 1.93 3.72; Co 5.45 -1.64 -6.67; Ta -3.15 1.95 8.10; Ta -1.28 -3.49 8.10; Ta 3.43 -1.85 8.12; Si -7.72 1.64 -4.38; Ta 1.55 3.57 8.16; Si -0.16 1.57 -8.96; Ta -1.27 4.11 8.12; Si 1.69 -1.66 -8.95; Si -2.06 -1.66 -8.95; N 6.56 -0.77 6.64; Ta -5.03 -0.22 8.10; N 0.94 0.30 9.53; Ta 5.30 0.31 8.08; N -1.88 0.85 9.51; N -0.97 -1.87 9.50; Co -0.18 -0.59 -9.75; Si 3.59 1.62 -8.96; Si -3.94 1.58 -8.95; N 1.87 -2.41 9.55; N -0.01 3.02 9.60; Si -0.21 -4.92 -8.94; N -7.53 1.94 6.66; Co 1.70 2.68 -9.74; N 3.73 -0.23 9.54; Co -2.02 2.66 -9.70; N 2.80 2.50 9.60; N -3.78 -1.29 9.50; Co -7.72 1.61 -6.66; Co 3.58 -0.54 -9.71; Ta -5.97 2.48 8.11; Co -3.93 -0.57 -9.75; Co 1.67 -3.85 -9.71; N -2.83 3.59 9.55; Si 5.47 -1.65 -8.95; Si 1.69 0.51 -10.50; Co -2.06 -3.82 -9.74; Si -2.05 0.51 -10.51; N -4.71 1.43 9.53; Si -0.18 -2.76 -10.51; Ta 0.57 -1.39 10.95; Ta -0.32 1.36 11.01; Si -0.17 3.77 -10.50; Si 3.58 -2.75 -10.29; Ta -2.21 -0.77 11.01; Ta 2.44 0.85 11.04; Ta -3.07 1.95 10.96; N 6.53 -0.77 9.52; Ta -1.31 -3.47 11.00; Ta 3.43 -1.85 11.09; Si 5.46 0.52 -10.51; Ta -1.25 4.16 11.04; Ta 1.55 3.57 11.25; Si -0.13 -0.60 -11.97; Si -5.81 0.50 -10.50; Ta -5.00 -0.20 11.00; Ta 5.26 0.38 10.94; N -7.54 1.94 9.59; Si 1.71 2.67 -11.98; Si -2.02 2.66 -11.94; Si 3.58 -0.56 -11.95; Si -3.94 -0.55 -11.97; Si 1.69 -3.87 -11.95; Si -2.08 -3.87 -11.98; Ta -5.94 2.45 11.04; Co 1.62 0.51 -12.91; Co -2.04 0.49 -12.96; Si 1.70 -0.80 13.13; Co 3.59 -2.76 -12.48; Co -0.18 -2.76 -12.99; Si -2.05 -1.67 -13.07; Si -0.37 2.62 13.16; Co -0.12 3.82 -12.91; Si -0.21 -4.05 13.16; Si 3.33 2.40 13.16; Si -4.14 2.65 13.13; Co 5.47 0.51 -12.98; Si 5.19 -0.88 13.13; Co -5.77 0.41 -12.91"}, "run_times": ["relaxations with the learned potential PET-MAD, which propose the guest's sites, 3 runs (96 to 189 atoms): 99 to 980 s each on 16 vCPUs (AMD EPYC).", "r²SCAN relaxation, 19 runs (96 to 189 atoms): 70 to 2,531 s each on 8 vCPUs (AMD EPYC, AMD EPYC 9755, Intel Xeon).", "r²SCAN single point, with a search for lower electronic states, in the DFT code, 4 runs (96 atoms): 340 to 707 s each on 8 vCPUs (AMD EPYC, Intel Xeon).", "PBEsol stresses of the perfect crystal, for its lattice, in the DFT code (3 atoms): 6 s on 16 vCPUs (AMD EPYC).", "PBEsol single point, with a search for lower electronic states, in the DFT code, 2 runs (96 atoms): 275 to 527 s each on 8 vCPUs (AMD EPYC, Intel Xeon).", "RPBE stresses of the perfect crystal, for its lattice, in the DFT code (3 atoms): 6 s on 16 vCPUs (AMD EPYC).", "RPBE single point, with a search for lower electronic states, in the DFT code, 2 runs (96 atoms): 215 to 225 s each on 8 vCPUs (AMD EPYC, Intel Xeon).", "r²SCAN single point, with a search for lower electronic states, in the DFT code, 2 runs (189 atoms): 69 to 684 s each on one H200.", "r²SCAN single point, with a search for lower electronic states, in the DFT code, 7 runs (189 atoms): 1,215 to 2,213 s each on 16 vCPUs (AMD EPYC, Intel Xeon, Intel Xeon 6975P-C).", "PBEsol single point, with a search for lower electronic states, in the DFT code, 4 runs (189 atoms): 33 to 78 s each on one H100.", "PBEsol single point, with a search for lower electronic states, in the DFT code, 2 runs (189 atoms): 41 to 43 s each on one H200.", "RPBE single point, with a search for lower electronic states, in the DFT code, 4 runs (189 atoms): 36 to 54 s each on one H100.", "RPBE single point, with a search for lower electronic states, in the DFT code, 2 runs (189 atoms): 30 to 46 s each on one H200.", "r²SCAN relaxation (189 atoms): 21 s on one H200.", "r²SCAN relaxation, 9 runs (189 to 324 atoms): 14 to 47 s each on one H100.", "r²SCAN single point, with a search for lower electronic states, in the DFT code, 6 runs (189 to 324 atoms): 81 to 691 s each on one H100."]}